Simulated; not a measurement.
{"material": "amorphous SiO₂/largely crystalline HfO₂ with an oxide layer of 50% B and 50% Ba, at 10.9×10¹⁴ cations/cm²", "family": "thinner and thicker dipole layers between amorphous silica and largely crystalline hafnia", "design": {"dopant": "B", "codopant": "Ba", "share": 50, "cations": 12}, "added_cations_1e14_per_cm2": {"B": 5.44, "Ba": 5.44}, "method": "Learned potentials made this structure. NEP89 quenched the two films, and PET-MAD relaxed them, and then, with every mass set to 25 u, melted the middle of the stack at 5000 K, held it at 3200 K for 4.5 ps, cooled it to 1400 K in 9 ps and then to 100 K, and relaxed it. r²SCAN at 500 eV (PAW, Γ point, dipole correction) then relaxed it for up to 12 steps, towards 0.12 eV/Å. Atoms tagged 0 stayed where the potentials put them, and those tagged 2 moved as one body. The undoped stacks' and crystalline oxides' values were calculated beforehand in the DFT code, with the same PAW files. A threshold shift is the vacuum step of a blank, which is the same stack with a layer of HfO₂, less this stack's. The blank's layer has as many cations as this one. What HSE06 adds to the blank is taken from a blank with eight. No cell was tested for whether bonds still join the silica to the hafnia.", "check_against_measurements": "At this dose the method failed its check. With La, Al and Y, mean shifts from the blank were 0.37 V off, where predicting no shift gives 0.29, though the three came out in the measured order. From the stack with no layer, which wasn't the check's zero, they were 0.20 V off. The measured values were interpolated or scaled from other doses, and the other elements and quantities are unchecked at this one. No measured shift was compared for B. No measured shift was compared for Ba.", "limits": "There is no silicon channel, gate metal or fixed charge, and the layer was put at the interface by hand. The potentials have no explicit long-range electrostatics. PET-MAD's energies favour large dipoles more than r²SCAN's do, so it probably exaggerates differences between layers. The slab's free faces can set its gap. The melt's height is fixed by an assumed volume for each oxide, which the added thickness mostly repeats.", "note": "This is one small glass. Its step scatters from glass to glass by 0.6 to 1.2 V, depending on the layer, so only the mean of many is a prediction. A state's shares are as the DFT code divides it among the atoms, and another division would give other shares.", "zero_of_the_shifts": "The blank only adds HfO₂ to HfO₂, which should shift nothing, yet its vacuum step lies 0.41 ± 0.05 V from that of the stack with no layer, for an unknown cause. So the zero of these shifts is unsure by about that much, and those from the blank were mostly more negative than the measured ones.", "threshold_shift_of_all_cells_V": {"mean": -1.171, "standard_error": 0.091, "cells": 126, "mean_from_the_stack_with_no_layer": -0.758}, "r2SCAN": {"vacuum_step_hafnia_less_silica_eV": 0.619, "slab_gap_eV": 2.946, "highest_filled_state_shares": {"O": 0.92, "Si": 0.0, "Hf": 0.0, "Ba": 0.04, "B": 0.03}, "lowest_empty_state_shares": {"O": 0.72, "Si": 0.26, "Hf": 0.0, "Ba": 0.02, "B": 0.0}, "threshold_shift_V": -2.018, "largest_force_left_eV_per_angstrom": 0.119, "dopants": {"B": {"effective_coordination_number": 2.77, "oxygen_bond_angstrom": 1.355, "share_of_its_oxygens_on_Si": 0.0, "share_of_its_oxygens_on_Hf": 0.56}, "Ba": {"effective_coordination_number": 4.88, "oxygen_bond_angstrom": 2.665, "share_of_its_oxygens_on_Si": 0.17, "share_of_its_oxygens_on_Hf": 0.52}}, "Si_O_Si_bridges": 48, "oxygens_on_one_Si": 1, "O_O_bonds": 0}, "structure_from_the_learned_potentials": {"cell_angstrom": [10.5, 10.5, 31.0], "elements": "O Si O O O Si Si Si Si O O Si O O Si O O Si O O O Si O O O O O Si Si Si O O O O O Si O Si O Si O O O Si Si O O O Si Si O O Si O Si O O O O O O Si O O Si O O O O O O Si Hf O O Hf O Hf O Hf O O Hf O Hf O O O O O Hf Hf Hf O O Hf O O O Hf O Hf O Hf O O O O Hf Hf Hf Hf O Hf O O O Hf O O O O O Hf O Hf O O O O Hf O O O O Hf O O O O O Hf O O O Ba Ba B O Ba O O O Ba B O O O O O O B B B Ba O O O B O Ba", "tags": "000101101000011110101101111000110100010111000001100111101000011001010111222211211122221111112221221122221111221112222112212122111112211121222211111111111111111111111111111", "positions_angstrom": [[9.705, 2.914, 5.547], [5.353, 4.503, 6.958], [2.316, 9.972, 6.072], [6.292, 3.635, 10.823], [0.91, 6.389, 7.887], [8.963, 6.086, 12.414], [5.144, 10.471, 11.97], [0.956, 6.766, 6.288], [1.347, 6.962, 11.945], [6.154, 0.969, 8.153], [7.594, 1.298, 5.985], [10.492, 2.656, 8.697], [0.578, 3.699, 7.602], [7.595, 8.651, 10.506], [5.005, 2.7, 11.132], [1.364, 7.135, 10.321], [2.174, 10.051, 10.466], [9.18, 1.547, 6.323], [5.214, 10.098, 10.393], [6.654, 5.392, 6.578], [1.461, 3.133, 11.643], [2.223, 9.784, 12.068], [1.204, 1.643, 9.075], [0.921, 0.014, 12.727], [7.992, 7.569, 12.853], [5.523, 1.555, 12.179], [9.981, 4.67, 12.271], [7.882, 5.614, 7.584], [3.874, 9.891, 6.608], [2.011, 6.292, 9.073], [10.44, 6.975, 12.747], [6.298, 6.28, 10.205], [5.508, 2.968, 6.441], [2.265, 5.642, 12.28], [10.183, 0.298, 5.974], [0.75, 9.684, 6.537], [4.953, 0.424, 5.905], [7.706, 7.144, 9.896], [9.308, 1.839, 7.922], [2.475, 4.339, 11.318], [10.153, 0.074, 10.43], [3.939, 3.766, 11.706], [0.666, 5.363, 5.465], [6.073, 1.426, 6.587], [3.725, 6.947, 6.77], [9.153, 5.271, 6.739], [5.13, 4.514, 8.579], [2.333, 4.838, 9.771], [10.337, 3.317, 11.577], [10.303, 4.247, 6.28], [4.221, 5.457, 6.313], [9.895, 3.309, 10.025], [0.987, 0.09, 9.484], [8.712, 10.126, 12.537], [6.326, 4.739, 9.648], [3.804, 10.355, 8.172], [9.697, 1.988, 12.305], [2.442, 7.147, 5.834], [4.506, 8.368, 6.533], [0.769, 9.697, 8.17], [0.193, 8.203, 6.071], [7.68, 8.938, 12.129], [6.21, 9.486, 12.68], [7.91, 7.113, 8.234], [4.909, 0.551, 9.122], [2.214, 8.228, 12.493], [7.689, 4.542, 8.805], [4.397, 1.939, 9.84], [3.37, 6.848, 8.367], [3.662, 10.311, 12.632], [8.805, 6.328, 10.75], [10.004, 0.417, 12.004], [0.905, 6.617, 25.096], [0.896, 2.615, 23.528], [0.905, 5.14, 23.713], [4.403, 1.363, 25.109], [0.744, 1.004, 19.813], [2.441, 10.221, 19.917], [2.654, 5.466, 25.529], [0.873, 2.324, 21.388], [10.093, 3.634, 15.799], [7.886, 8.989, 19.918], [6.152, 4.026, 24.002], [6.155, 0.215, 25.535], [0.901, 1.36, 25.108], [7.901, 10.393, 23.714], [5.985, 1.251, 21.228], [9.652, 10.07, 17.942], [2.576, 9.05, 21.857], [0.986, 3.657, 19.891], [7.12, 2.689, 18.257], [4.464, 2.549, 21.474], [7.903, 6.616, 25.099], [4.399, 7.864, 23.521], [0.903, 10.395, 23.707], [9.68, 5.058, 20.045], [2.652, 2.657, 25.483], [7.898, 2.616, 23.523], [2.832, 1.295, 21.21], [9.614, 10.264, 20.145], [6.155, 7.906, 25.476], [7.902, 1.364, 25.107], [4.404, 10.391, 23.72], [2.653, 4.024, 24.007], [9.657, 3.746, 21.814], [3.332, 5.398, 15.388], [7.112, 1.237, 16.679], [8.27, 6.367, 19.628], [6.152, 9.278, 24.004], [9.652, 9.281, 23.993], [6.236, 10.172, 19.964], [2.503, 5.033, 20.225], [9.572, 1.214, 21.642], [4.403, 6.611, 25.104], [2.646, 7.909, 25.474], [9.645, 2.66, 25.485], [7.898, 7.866, 23.514], [0.878, 7.635, 21.393], [0.916, 6.213, 19.842], [9.654, 5.471, 25.527], [4.402, 5.14, 23.714], [8.142, 3.585, 19.754], [9.653, 7.911, 25.464], [4.463, 7.863, 21.445], [4.399, 2.612, 23.524], [2.651, 9.277, 23.999], [2.848, 6.562, 21.444], [2.662, 3.798, 21.906], [9.674, 6.449, 21.675], [6.153, 9.125, 21.875], [7.881, 7.487, 21.298], [9.654, 0.216, 25.524], [6.153, 5.464, 25.527], [9.667, 9.005, 21.823], [4.384, 9.215, 19.886], [7.894, 2.431, 21.399], [2.648, 0.214, 25.528], [5.989, 6.727, 20.97], [7.902, 5.143, 23.711], [0.905, 7.865, 23.51], [6.15, 2.657, 25.478], [9.651, 4.028, 24.008], [6.163, 3.678, 21.903], [0.822, 8.958, 19.87], [3.388, 3.084, 15.968], [0.57, 6.179, 15.661], [3.939, 9.723, 16.17], [3.653, 6.728, 15.726], [3.986, 3.441, 19.672], [5.525, 6.141, 13.389], [5.283, 4.075, 14.799], [8.028, 3.866, 16.92], [7.944, 1.078, 19.638], [7.671, 2.963, 14.455], [9.42, 8.992, 17.326], [4.947, 7.187, 15.719], [2.698, 0.146, 18.049], [5.635, 1.166, 18.472], [10.029, 4.759, 17.892], [2.61, 7.587, 15.92], [3.836, 5.532, 18.722], [6.381, 0.432, 17.501], [4.563, 4.376, 18.811], [4.056, 4.094, 15.408], [6.657, 6.769, 17.752], [7.905, 5.247, 13.329], [5.74, 4.152, 18.213], [6.317, 9.596, 17.684], [9.415, 4.072, 16.886], [9.214, 7.919, 16.703], [1.496, 2.387, 17.441]]}, "structure_after_r2SCAN": {"cell_angstrom": [10.5, 10.5, 31.0], "elements": "O Si O O O Si Si Si Si O O Si O O Si O O Si O O O Si O O O O O Si Si Si O O O O O Si O Si O Si O O O Si Si O O O Si Si O O Si O Si O O O O O O Si O O Si O O O O O O Si Hf O O Hf O Hf O Hf O O Hf O Hf O O O O O Hf Hf Hf O O Hf O O O Hf O Hf O Hf O O O O Hf Hf Hf Hf O Hf O O O Hf O O O O O Hf O Hf O O O O Hf O O O O Hf O O O O O Hf O O O Ba Ba B O Ba O O O Ba B O O O O O O B B B Ba O O O B O Ba", "tags": "000101101000011110101101111000110100010111000001100111101000011001010111222211211122221111112221221122221111221112222112212122111112211121222211111111111111111111111111111", "positions_angstrom": [[9.705, 2.914, 5.547], [5.353, 4.503, 6.958], [2.316, 9.972, 6.072], [6.308, 3.62, 10.803], [0.91, 6.389, 7.887], [9.0, 6.104, 12.382], [5.162, 10.472, 11.962], [0.956, 6.766, 6.288], [1.372, 6.972, 11.929], [6.154, 0.969, 8.153], [7.594, 1.298, 5.985], [10.492, 2.656, 8.697], [0.578, 3.699, 7.602], [7.597, 8.667, 10.5], [5.016, 2.7, 11.124], [1.382, 7.154, 10.302], [2.192, 10.06, 10.451], [9.18, 1.547, 6.323], [5.22, 10.093, 10.381], [6.654, 5.392, 6.578], [1.482, 3.124, 11.608], [2.242, 9.79, 12.056], [1.204, 1.643, 9.075], [0.938, 0.01, 12.716], [8.034, 7.581, 12.831], [5.536, 1.554, 12.158], [10.04, 4.705, 12.211], [7.882, 5.614, 7.584], [3.874, 9.891, 6.608], [2.011, 6.292, 9.073], [10.462, 7.004, 12.705], [6.314, 6.283, 10.199], [5.508, 2.968, 6.441], [2.288, 5.651, 12.238], [10.183, 0.298, 5.974], [0.75, 9.684, 6.537], [4.953, 0.424, 5.905], [7.719, 7.16, 9.898], [9.308, 1.839, 7.922], [2.485, 4.341, 11.297], [10.16, 0.071, 10.426], [3.956, 3.784, 11.657], [0.666, 5.363, 5.465], [6.073, 1.426, 6.587], [3.725, 6.947, 6.77], [9.153, 5.271, 6.739], [5.13, 4.514, 8.579], [2.326, 4.833, 9.744], [10.362, 3.327, 11.567], [10.303, 4.247, 6.28], [4.221, 5.457, 6.313], [9.895, 3.31, 10.014], [0.992, 0.09, 9.489], [8.722, 10.145, 12.525], [6.331, 4.74, 9.651], [3.804, 10.355, 8.172], [9.728, 1.997, 12.287], [2.442, 7.147, 5.834], [4.506, 8.368, 6.533], [0.769, 9.697, 8.17], [0.193, 8.203, 6.071], [7.699, 8.948, 12.128], [6.228, 9.493, 12.666], [7.91, 7.113, 8.234], [4.909, 0.551, 9.122], [2.247, 8.234, 12.462], [7.689, 4.542, 8.805], [4.398, 1.936, 9.831], [3.37, 6.848, 8.367], [3.679, 10.318, 12.609], [8.843, 6.354, 10.712], [10.022, 0.423, 12.004], [0.953, 6.733, 24.919], [0.944, 2.731, 23.351], [0.952, 5.256, 23.535], [4.451, 1.479, 24.931], [0.796, 1.104, 19.66], [2.48, 10.318, 19.77], [2.702, 5.582, 25.351], [0.924, 2.438, 21.217], [10.177, 3.708, 15.641], [7.937, 9.088, 19.739], [6.2, 4.142, 23.825], [6.203, 0.331, 25.358], [0.949, 1.476, 24.931], [7.949, 10.509, 23.537], [6.018, 1.373, 21.01], [9.7, 10.196, 17.756], [2.627, 9.163, 21.669], [1.045, 3.759, 19.713], [7.155, 2.78, 18.101], [4.514, 2.668, 21.303], [7.951, 6.732, 24.922], [4.447, 7.98, 23.344], [0.951, 10.511, 23.53], [9.732, 5.16, 19.896], [2.699, 2.773, 25.305], [7.946, 2.732, 23.345], [2.889, 1.413, 21.025], [9.657, 10.372, 19.979], [6.203, 8.022, 25.299], [7.95, 1.48, 24.929], [4.452, 10.507, 23.542], [2.701, 4.14, 23.829], [9.704, 3.853, 21.635], [3.432, 5.374, 15.298], [7.217, 1.303, 16.498], [8.337, 6.474, 19.478], [6.2, 9.394, 23.827], [9.7, 9.397, 23.815], [6.283, 10.265, 19.781], [2.556, 5.143, 20.037], [9.612, 1.323, 21.468], [4.451, 6.727, 24.926], [2.694, 8.025, 25.296], [9.693, 2.776, 25.307], [7.946, 7.982, 23.336], [0.928, 7.737, 21.219], [0.962, 6.316, 19.67], [9.702, 5.587, 25.349], [4.45, 5.256, 23.536], [8.191, 3.683, 19.574], [9.701, 8.027, 25.286], [4.514, 7.978, 21.272], [4.447, 2.728, 23.346], [2.699, 9.393, 23.821], [2.91, 6.681, 21.235], [2.711, 3.921, 21.721], [9.732, 6.55, 21.52], [6.199, 9.249, 21.688], [7.938, 7.6, 21.138], [9.702, 0.332, 25.347], [6.201, 5.58, 25.35], [9.71, 9.11, 21.642], [4.434, 9.313, 19.688], [7.936, 2.54, 21.228], [2.696, 0.33, 25.35], [6.041, 6.847, 20.786], [7.95, 5.259, 23.534], [0.953, 7.981, 23.333], [6.198, 2.773, 25.3], [9.699, 4.144, 23.83], [6.216, 3.787, 21.718], [0.862, 9.056, 19.693], [3.517, 3.059, 15.895], [0.638, 6.264, 15.656], [4.019, 9.719, 16.138], [3.753, 6.702, 15.641], [4.049, 3.556, 19.495], [5.548, 6.122, 13.312], [5.353, 4.035, 14.631], [8.109, 3.907, 16.765], [7.983, 1.179, 19.464], [7.732, 2.93, 14.376], [9.434, 9.108, 17.17], [5.042, 7.17, 15.594], [2.719, 0.219, 17.891], [5.687, 1.235, 18.245], [10.082, 4.858, 17.72], [2.718, 7.569, 15.844], [3.854, 5.618, 18.486], [6.468, 0.504, 17.306], [4.601, 4.475, 18.605], [4.156, 4.064, 15.303], [6.729, 6.853, 17.642], [7.933, 5.243, 13.243], [5.785, 4.25, 18.017], [6.415, 9.666, 17.483], [9.486, 4.137, 16.724], [9.236, 8.026, 16.555], [1.551, 2.437, 17.308]]}, "run_times": ["melt and quench of 2 cells with the learned potential PET-MAD, 64 runs (171 atoms): 2,115 to 7,243 s each on 4 vCPUs (AMD EPYC, Intel Xeon).", "r²SCAN relaxation, 126 runs (171 atoms): 145 to 894 s each on 16 vCPUs (AMD EPYC, Intel Xeon).", "HSE06 single point, 4 runs (171 atoms): 556 to 896 s each on 16 vCPUs (AMD EPYC, Intel Xeon)."]}